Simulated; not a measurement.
{"formula": "Zr6NiGa2", "space_group": "P-62m", "property": "electron–phonon coupling and superconductivity", "method": {"name": "An attempt at harmonic phonons and their coupling to the electrons by linear response in r²SCAN, without spin–orbit coupling, and then at the isotropic Eliashberg equations, with an assumed μ* of 0.13, the conventional value (arXiv:cond-mat/9604124), which we take at the phonons' root mean square energy", "program": "dft", "known_error": "In our tests, several metals that have been made had an imaginary phonon in PBEsol, and of the 48 that didn't, three had one in r²SCAN."}, "notes": ["The DFT code relaxed the crystal again in r²SCAN, where its volume is the same. Linear response gave its harmonic phonons and their coupling to the electrons, on a mesh that stands for a supercell 14 Å wide. The electrons' smearing of 0.4 eV, with which the phonons were calculated, can hide a weak charge-density wave. For the sums over the Fermi surface, the phonons and their coupling were interpolated onto a much denser mesh.", "Spin fluctuations are left out, and if they are strong here they would lower the transition, or remove it."], "caution": "The crystal's structure or ground state is in some doubt; see the notes after the results.", "values": {"electron_phonon_coupling_lambda": null, "superconducting_temperature_K": null}, "structure": {"cell": {"a": 7.816, "c": 3.393}, "sites": [["Zr", "3f", 0.4053, 0, 0], ["Zr", "3g", 0.7477, 0, 0.5], ["Ni", "1a", 0, 0, 0], ["Ga", "2d", "1/3", "2/3", 0.5]], "relaxed_in": "r²SCAN", "starting_structure": "a calculated one from the Materials Project"}, "ground_state": {"method": "r²SCAN", "program": "dft", "energy_above_hull_meV_per_atom": 10, "magnetic_order": "ferromagnetic", "kind_of_order_is_decided_in_this_method": false}, "notes_on_the_results": {"notes": ["No value is given. The ground state has moments, which a run in PBEsol didn't keep, and this calculation is of the crystal without them.", "Its phonons are real at the calculated wavevectors but come out imaginary between them, as they do in a crystal that is nearly unstable, or on a mesh that is too coarse. One such is 1.0i meV, which may be a real instability or the interpolation's fault. There were 2 runs, in which the phonons' mesh, the k-points and the Fermi surface's mesh stood for supercells of the following widths. At 14, 27 and 82 Å, some phonons came out imaginary between the calculated wavevectors, and λ was 1.14. At 16, 31 and 94 Å, some phonons came out imaginary between the calculated wavevectors. No larger mesh was tried, by our limits on a calculation's memory and time. The last run that gave numbers is the one at 14, 27 and 82 Å. The run's numbers follow all the same. They may be far off.", "Coupling: λ = 1.14, with 1.11 states per eV per atom at r²SCAN's Fermi level. The phonons that couple have a logarithmic mean of 10.4 meV and a root mean square of 13.3 meV, so λ⟨ω²⟩ = 202 meV². That product goes inversely as the mass of the atoms that move, so it weighs light atoms most, and compares the strength of scattering only between crystals of like masses. The highest phonon is 28.5 meV.", "Phonons under 10.5 meV give half of λ. By wavevector, the 30% of the zone that couples most strongly gives half. The three lowest of the 27 branches give 46%. By the atoms that move, Zr gives 0.82, Ni gives 0.08 and Ga gives 0.24.", "Transition: the isotropic Eliashberg equations give 8.9 K with an assumed repulsion of μ* = 0.13 at the phonons' root mean square energy, 10.4 K with 0.10 and 7.4 K with 0.16. McMillan's formula gives 8.9 K, and Allen and Dynes's 9.6 K.", "The anisotropic equations, which let the gap vary over the Fermi surface as it can in a clean crystal, and follow the density of states away from the Fermi level, give 9.5 K. At a quarter of that temperature, the middle 90% of the states at the Fermi level have gaps of 1.10 to 2.03 meV, a spread of 59% of their mean.", "The coupling makes the electrons 1 + λ = 2.14 times as heavy, and with that their heat capacity over the temperature is γ = 50.51 mJ/(mol K²) per formula unit. The bands alone give a plasma energy of E = 4.0 eV and a Fermi speed of v = 0.33 × 10⁶ m/s, in the mean over directions. Without defects, the London penetration depth is then ħc√(1 + λ)/E = 71 nm. Mitrović's fit gives a superconducting gap of Δ = 1.52 meV for the isotropic transition, and so a coherence length of ħv/(πΔ(1 + λ)) = 21.5 nm.", "With an eighth of the points on the mesh for the Fermi surface, λ comes out 3% higher, and the transition 0.3 K higher. The full mesh's density of states is within 3% of the converged one. These numbers are from the run at 14, 27 and 82 Å. The usual correction of the interpolated phonons, from a finer mesh of k-points, couldn't be had, so they are interpolated plainly, which can put λ a fifth or more off.", "The remaining notes are on the crystal's structure and ground state.", "The magnetic order is undecided, since the lowest states are too close to rank with confidence. DFT often gives a metal weak moments that the real one lacks, so this one's may not be real."]}, "run_times": {"this_property": ["r²SCAN single point, 2 runs (9 atoms): 7 s (63 k-points) and 20 s (735 k-points) on 4 vCPUs (AMD EPYC).", "r²SCAN relaxation (9 atoms, 275 k-points, 4 steps): 21 s on 4 vCPUs (AMD EPYC).", "r²SCAN DFPT electron–phonon coupling with its ground state, Boltzmann resistivity and Eliashberg equations (9 atoms, 128 k-points, 16-point q-mesh, 3,456-point fine k- and q-mesh): 7.6 min on 60 vCPUs (Intel Xeon).", "r²SCAN DFPT electron–phonon coupling with its ground state, Boltzmann resistivity and Eliashberg equations, completed despite an imaginary phonon (9 atoms, 160 k-points, 20-point q-mesh, 4,320-point fine k- and q-mesh): 10 min on 60 vCPUs (Intel Xeon).", "Together these used 18 vCPU-hours."]}}